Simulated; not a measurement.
{"material": "amorphous SiO₂/largely crystalline HfO₂ with an oxide layer of 75% Nd and 25% Sm", "family": "dipole layers between amorphous silica and largely crystalline hafnia", "design": {"dopant": "Sm", "codopant": "Nd", "share": 75}, "added_cations_1e14_per_cm2": {"Nd": 5.44, "Sm": 1.81}, "method": "Learned potentials made this structure. NEP89 quenched the two films, and PET-MAD relaxed them, and then, with every mass set to 25 u, melted the middle of the stack at 5000 K, held it at 3200 K for 4.5 ps, cooled it to 1400 K in 9 ps and then to 100 K, and relaxed it. r²SCAN in our DFT code at 500 eV (PAW, Γ point, dipole correction) then relaxed it for up to 12 steps, towards 0.12 eV/Å. Atoms tagged 0 stayed where the potentials put them, and those tagged 2 moved as one body. The undoped stacks' and crystalline oxides' values were calculated beforehand in our DFT code, with the same PAW files. A threshold shift is the vacuum step of a blank, which is the same stack with a layer of HfO₂, less this stack's. The learned potential is poor for open 4f shells, so it melted La in place of Nd, and only the DFT relaxation tells the two apart. There Nd is trivalent, with its 4f electrons held in the core, so their levels are left out of the gap. The learned potential is poor for open 4f shells, so it melted Y in place of Sm, and only the DFT relaxation tells the two apart. There Sm is trivalent, with its 4f electrons held in the core, so their levels are left out of the gap.", "check_against_measurements": "This method missed its check: for six elements, differences between mean shifts were 0.32 V off, where 0.25 was allowed and predicting no change gives 0.44. That supports a large change's direction, and not its size. The other quantities are unchecked. No measured shift was compared for Nd. No measured shift was compared for Sm.", "limits": "There is no silicon channel, gate metal or fixed charge, and the layer was put at the interface by hand. The potentials have no explicit long-range electrostatics. PET-MAD's energies favour large dipoles more than r²SCAN's do, so it probably exaggerates differences between layers. The slab's free faces can set its gap. The melt's height is fixed by an assumed volume for each oxide, which the added thickness mostly repeats.", "note": "This is one small glass. Its step scatters from glass to glass by 0.6 to 1.2 V, depending on the layer, so only the mean of many is a prediction. A state's shares are as our DFT code divides it among the atoms, and another division would give other shares.", "caution": "Some of these results are doubtful; see the notes after them.", "zero_of_the_shifts": "The blank only adds HfO₂ to HfO₂, which should shift nothing, yet its vacuum step lies 0.26 ± 0.05 V from that of the stack with no layer, for an unknown cause. So the zero of these shifts is unsure by about that much, and those from the blank were mostly more negative than the measured ones.", "threshold_shift_of_all_cells_V": {"mean": -0.48, "standard_error": 0.07, "cells": 128, "mean_from_the_stack_with_no_layer": -0.215}, "r2SCAN": {"vacuum_step_hafnia_less_silica_eV": -1.649, "slab_gap_eV": 3.798, "highest_filled_state_shares": {"Si": 0.03, "O": 0.95, "Hf": 0.0, "Nd": 0.02, "Sm": 0.0}, "lowest_empty_state_shares": {"Si": 0.02, "O": 0.46, "Hf": 0.03, "Nd": 0.42, "Sm": 0.08}, "threshold_shift_V": -0.283, "largest_force_left_eV_per_angstrom": 0.054, "dopants": {"Nd": {"effective_coordination_number": 5.45, "oxygen_bond_angstrom": 2.403, "share_of_its_oxygens_on_Si": 0.58, "share_of_its_oxygens_on_Hf": 0.42}, "Sm": {"effective_coordination_number": 5.36, "oxygen_bond_angstrom": 2.33, "share_of_its_oxygens_on_Si": 0.36, "share_of_its_oxygens_on_Hf": 0.55}}, "Si_O_Si_bridges": 41, "oxygens_on_one_Si": 14, "O_O_bonds": 0}, "structure_from_the_learned_potentials": {"cell_angstrom": [10.5, 10.5, 29.0], "elements": "Si O O O O Si Si O O O Si O Si O O Si Si O Si Si O O O O O O O Si O O Si O O O O O O O Si O Si Si O O Si O Si O O O O Si O O O O Si O O O Si O O Si O O Si O O Si Si Si O Hf Hf O O O O O O O O Hf O Hf O O O O O Hf O Hf O Hf O O O O O Hf Hf O O Hf Hf O O O O O Hf Hf O O O O Hf Hf O O O O Hf Hf O O O O Hf Hf O O Hf Hf O Hf Hf O O O Hf O Nd O O O Nd O O Sm Nd Sm O Nd Nd O O O O Nd O O", "tags": "00000101101101110010101010110010110000110110010101101101111000011010010022122212111111222121212112212111221211122211112212211211122222211221221111111111111111111111", "positions_angstrom": [[2.89, 8.423, 5.731], [7.888, 6.806, 6.079], [8.286, 2.009, 7.057], [9.665, 8.575, 5.583], [4.387, 8.602, 5.156], [7.231, 2.836, 15.759], [6.776, 9.222, 8.612], [4.272, 3.485, 9.754], [9.142, 6.281, 11.112], [8.072, 8.752, 7.748], [7.935, 0.85, 13.784], [9.539, 4.004, 10.067], [1.938, 3.24, 6.798], [7.337, 10.434, 9.561], [5.89, 9.948, 11.715], [8.58, 5.333, 9.841], [1.843, 8.073, 8.272], [3.144, 2.26, 6.318], [5.02, 8.772, 10.986], [1.388, 6.0, 6.273], [6.12, 1.954, 10.514], [4.971, 0.527, 5.566], [9.475, 1.131, 14.269], [1.742, 9.541, 5.374], [8.478, 4.037, 12.401], [8.966, 5.626, 8.267], [4.765, 7.536, 11.965], [9.715, 3.352, 11.551], [0.643, 9.047, 7.731], [0.4, 2.81, 6.494], [0.536, 1.315, 10.054], [2.182, 4.626, 6.035], [3.788, 9.244, 14.322], [6.964, 2.03, 14.344], [7.006, 9.18, 5.321], [5.868, 2.868, 6.01], [1.496, 6.551, 7.804], [10.315, 5.756, 5.975], [2.093, 9.22, 10.935], [5.921, 8.308, 9.686], [8.16, 8.385, 6.154], [6.826, 0.562, 10.983], [7.842, 0.892, 12.165], [10.125, 0.452, 6.103], [8.85, 5.644, 6.644], [1.887, 2.196, 10.392], [0.329, 9.528, 6.193], [1.885, 7.996, 9.876], [4.987, 1.571, 8.069], [9.918, 1.778, 11.134], [1.836, 8.724, 12.464], [9.874, 1.693, 7.075], [1.022, 10.332, 10.495], [3.642, 9.607, 10.662], [2.157, 7.042, 5.296], [7.02, 5.262, 10.209], [2.23, 8.755, 14.109], [2.509, 4.877, 10.772], [7.086, 6.252, 13.032], [5.635, 9.435, 7.486], [4.702, 1.822, 6.477], [6.578, 3.609, 8.372], [3.113, 8.473, 7.348], [8.548, 5.724, 12.592], [8.052, 1.771, 16.712], [1.97, 3.516, 8.383], [2.604, 3.58, 9.863], [10.328, 1.296, 8.56], [8.047, 4.34, 6.18], [5.525, 2.643, 9.169], [7.188, 3.207, 6.902], [5.518, 9.542, 5.872], [3.552, 2.16, 22.017], [0.051, 0.69, 23.41], [1.674, 7.418, 18.549], [7.047, 2.159, 22.021], [5.297, 4.647, 23.787], [5.302, 7.088, 23.838], [5.328, 9.114, 19.981], [5.303, 9.896, 23.783], [1.209, 4.355, 15.132], [3.747, 4.879, 13.491], [8.87, 8.701, 20.192], [3.478, 10.018, 19.69], [7.976, 9.41, 17.946], [10.486, 4.828, 19.697], [0.048, 4.688, 21.83], [0.046, 7.411, 22.024], [0.057, 9.939, 21.826], [8.89, 0.769, 20.034], [1.804, 9.894, 23.781], [5.054, 7.408, 17.715], [3.549, 4.688, 21.831], [3.431, 4.908, 19.681], [0.05, 2.162, 22.024], [6.906, 5.219, 19.729], [1.808, 8.752, 20.182], [3.55, 7.409, 22.027], [8.798, 4.647, 23.785], [8.146, 4.149, 15.618], [7.054, 7.407, 22.018], [1.638, 2.26, 18.262], [8.846, 7.526, 18.311], [8.797, 6.018, 19.802], [1.804, 1.835, 23.833], [3.552, 0.689, 23.408], [5.345, 2.589, 18.324], [8.796, 7.092, 23.844], [0.154, 8.789, 18.147], [4.103, 0.899, 18.334], [8.924, 3.492, 20.23], [3.556, 9.934, 21.826], [7.05, 5.941, 23.414], [8.798, 3.277, 22.312], [5.171, 3.583, 20.136], [3.161, 8.844, 18.014], [6.7, 1.305, 19.034], [1.722, 6.059, 20.016], [7.049, 0.692, 23.412], [8.799, 8.527, 22.309], [8.98, 7.505, 16.281], [1.797, 4.644, 23.786], [8.804, 9.9, 23.777], [5.045, 6.132, 19.658], [8.694, 2.232, 18.608], [1.799, 8.525, 22.309], [0.096, 6.187, 17.982], [10.466, 3.487, 18.117], [10.395, 0.976, 18.011], [5.298, 1.84, 23.84], [5.299, 3.279, 22.312], [5.303, 8.525, 22.31], [1.794, 7.086, 23.839], [7.05, 9.937, 21.829], [0.045, 5.94, 23.415], [7.226, 10.008, 19.685], [1.812, 0.777, 19.678], [1.8, 3.277, 22.31], [3.547, 5.939, 23.417], [1.745, 3.499, 20.1], [8.798, 1.84, 23.839], [7.051, 4.685, 21.83], [0.044, 10.159, 19.674], [2.236, 1.745, 16.39], [3.603, 4.768, 15.737], [5.184, 6.452, 16.006], [3.439, 3.568, 18.106], [6.937, 6.83, 18.292], [9.417, 9.875, 16.094], [7.584, 9.889, 14.413], [9.731, 6.08, 13.637], [3.538, 10.296, 16.319], [5.945, 8.095, 14.396], [9.818, 5.484, 15.75], [5.65, 3.018, 16.326], [5.267, 5.244, 11.673], [1.578, 5.718, 12.792], [3.2, 6.237, 17.853], [1.986, 7.249, 14.622], [1.429, 9.901, 14.976], [7.116, 3.805, 18.378], [0.972, 2.194, 14.36], [0.51, 3.617, 12.492], [5.358, 9.034, 16.588]]}, "structure_after_r2SCAN": {"cell_angstrom": [10.5, 10.5, 29.0], "elements": "Si O O O O Si Si O O O Si O Si O O Si Si O Si Si O O O O O O O Si O O Si O O O O O O O Si O Si Si O O Si O Si O O O O Si O O O O Si O O O Si O O Si O O Si O O Si Si Si O Hf Hf O O O O O O O O Hf O Hf O O O O O Hf O Hf O Hf O O O O O Hf Hf O O Hf Hf O O O O O Hf Hf O O O O Hf Hf O O O O Hf Hf O O O O Hf Hf O O Hf Hf O Hf Hf O O O Hf O Nd O O O Nd O O Sm Nd Sm O Nd Nd O O O O Nd O O", "tags": "00000101101101110010101010110010110000110110010101101101111000011010010022122212111111222121212112212111221211122211112212211211122222211221221111111111111111111111", "positions_angstrom": [[2.89, 8.423, 5.731], [7.888, 6.806, 6.079], [8.286, 2.009, 7.057], [9.665, 8.575, 5.583], [4.387, 8.602, 5.156], [7.246, 3.043, 15.453], [6.776, 9.222, 8.612], [4.295, 3.53, 9.756], [9.154, 6.303, 10.989], [8.072, 8.752, 7.748], [8.077, 0.983, 13.624], [9.465, 3.961, 9.979], [1.938, 3.24, 6.798], [7.327, 10.458, 9.513], [5.949, 9.955, 11.719], [8.541, 5.322, 9.797], [1.843, 8.073, 8.272], [3.144, 2.26, 6.318], [5.043, 8.811, 10.975], [1.388, 6.0, 6.273], [6.089, 1.945, 10.507], [4.971, 0.527, 5.566], [9.613, 1.328, 14.097], [1.742, 9.541, 5.374], [8.549, 4.116, 12.358], [8.966, 5.626, 8.267], [4.778, 7.578, 11.951], [9.747, 3.415, 11.474], [0.643, 9.047, 7.731], [0.4, 2.81, 6.494], [0.588, 1.347, 10.033], [2.182, 4.626, 6.035], [3.934, 9.319, 14.072], [7.046, 2.157, 14.078], [7.006, 9.18, 5.321], [5.868, 2.868, 6.01], [1.496, 6.551, 7.804], [10.315, 5.756, 5.975], [2.131, 9.239, 10.898], [5.935, 8.312, 9.692], [8.16, 8.385, 6.154], [6.85, 0.579, 10.936], [7.96, 0.909, 12.014], [10.125, 0.452, 6.103], [8.85, 5.644, 6.644], [1.956, 2.222, 10.382], [0.329, 9.528, 6.193], [1.924, 8.002, 9.869], [4.987, 1.571, 8.069], [10.03, 1.833, 11.155], [1.874, 8.674, 12.404], [9.874, 1.693, 7.075], [1.073, 10.362, 10.476], [3.678, 9.653, 10.646], [2.157, 7.042, 5.296], [6.994, 5.26, 10.174], [2.395, 8.758, 14.006], [2.527, 4.98, 10.671], [7.138, 6.363, 12.917], [5.635, 9.435, 7.486], [4.702, 1.822, 6.477], [6.578, 3.609, 8.372], [3.113, 8.473, 7.348], [8.597, 5.806, 12.489], [8.105, 2.047, 16.439], [1.97, 3.516, 8.383], [2.634, 3.631, 9.844], [10.328, 1.296, 8.56], [8.047, 4.34, 6.18], [5.522, 2.653, 9.164], [7.188, 3.207, 6.902], [5.518, 9.542, 5.872], [3.64, 2.478, 21.704], [0.14, 1.008, 23.097], [1.779, 7.721, 18.27], [7.136, 2.477, 21.708], [5.385, 4.965, 23.474], [5.391, 7.406, 23.525], [5.428, 9.414, 19.704], [5.392, 10.214, 23.47], [1.29, 4.524, 14.903], [3.739, 4.863, 13.3], [8.967, 9.014, 19.893], [3.581, 10.31, 19.388], [8.109, 9.733, 17.66], [10.571, 5.14, 19.4], [0.137, 5.006, 21.517], [0.134, 7.729, 21.712], [0.145, 10.257, 21.513], [8.977, 1.081, 19.74], [1.892, 10.212, 23.468], [5.151, 7.655, 17.413], [3.637, 5.006, 21.518], [3.518, 5.208, 19.37], [0.138, 2.48, 21.711], [7.005, 5.511, 19.421], [1.899, 9.062, 19.881], [3.638, 7.727, 21.714], [8.886, 4.965, 23.472], [8.073, 4.398, 15.279], [7.142, 7.725, 21.706], [1.7, 2.563, 17.949], [8.93, 7.833, 18.03], [8.884, 6.328, 19.523], [1.892, 2.153, 23.52], [3.641, 1.007, 23.095], [5.427, 2.887, 18.029], [8.884, 7.41, 23.532], [0.271, 9.1, 17.848], [4.224, 1.196, 18.081], [8.996, 3.81, 19.912], [3.644, 10.252, 21.513], [7.138, 6.259, 23.101], [8.886, 3.595, 21.999], [5.251, 3.886, 19.832], [3.313, 9.11, 17.739], [6.787, 1.615, 18.75], [1.824, 6.367, 19.745], [7.137, 1.01, 23.1], [8.888, 8.845, 21.996], [9.1, 7.788, 16.022], [1.886, 4.962, 23.473], [8.892, 10.218, 23.465], [5.138, 6.422, 19.355], [8.763, 2.524, 18.301], [1.887, 8.843, 21.996], [0.193, 6.504, 17.752], [10.526, 3.822, 17.778], [10.464, 1.286, 17.705], [5.386, 2.158, 23.527], [5.387, 3.597, 21.999], [5.391, 8.843, 21.998], [1.882, 7.404, 23.526], [7.139, 10.255, 21.516], [0.133, 6.258, 23.102], [7.312, 10.321, 19.376], [1.904, 1.072, 19.334], [1.889, 3.595, 21.997], [3.635, 6.257, 23.104], [1.818, 3.8, 19.773], [8.886, 2.158, 23.526], [7.139, 5.003, 21.518], [0.129, 10.47, 19.365], [2.3, 2.016, 16.091], [3.601, 5.073, 15.516], [5.274, 6.675, 15.724], [3.515, 3.859, 17.782], [7.041, 7.109, 17.995], [9.602, 10.104, 15.87], [7.758, 10.04, 14.293], [9.829, 6.231, 13.451], [3.72, 10.594, 15.998], [6.12, 8.271, 14.191], [9.871, 5.621, 15.612], [5.668, 3.193, 16.014], [5.274, 5.36, 11.619], [1.63, 5.825, 12.659], [3.276, 6.508, 17.579], [2.245, 7.243, 14.545], [1.581, 9.902, 14.869], [7.187, 4.113, 18.055], [1.104, 2.411, 14.099], [0.58, 3.789, 12.314], [5.552, 9.256, 16.322]]}, "notes_on_the_results": {"known_limit": "Where our DFT code holds a lanthanide's 4f shell in the core, it uses pslibrary's PAW files with an added f projector. That projector was set by agreement with VASP, so a repeat in VASP isn't wholly independent. "}, "run_times": ["melt and quench of 2 cells with the learned potential PET-MAD, 64 runs (164 atoms): 2,916 to 4,838 s each on 4 vCPUs (AMD EPYC, Intel Xeon).", "r²SCAN relaxation in our DFT code, 128 runs (164 atoms): 154 to 1,115 s each on 16 vCPUs (AMD EPYC, Intel Xeon).", "HSE06 single point in our DFT code, 4 runs (164 atoms): 474 to 1,267 s each on 16 vCPUs (AMD EPYC, Intel Xeon)."]}